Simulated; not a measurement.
{"formula": "C10H16CoN2O4S4", "space_group": "P2_1/c", "property": "magnetic ground state among collinear orders", "method": {"name": "r²SCAN+rVV10", "program": "dft", "known_error": "On insulators without a U in our tests, it told rightly whether a magnet has a net moment or is an antiferromagnet in 124 of 135, missed measured ordered moments by 0.4 μB on average, and gave an order to 9 of 22 that really have none. Its competing phases and elements may have used any of our builds. Put on one zero, their energies agreed within 0.13 meV per atom in nine of ten, but about one magnetic run in fifty ended in another state."}, "notes": ["The moments are spins alone, and a site's is that within a sphere whose radius is about 0.4 of its atom's shortest bond.", "A label such as O2 counts that element's sites, in the structure's order.", "Without a U, the gap in r²SCAN+rVV10 of a compound with moments on an open d shell can be several times too narrow."], "caution": "Some of these results are doubtful; see the notes after them.", "values": {"magnetic_order": "ferromagnetic", "kind_of_order_is_decided_in_this_method": false, "net_moment_μB_per_formula_unit": 3.0, "magnetisation_T": 0.091, "site_moments_μB": {"Co": 2.5, "O2": 0.05}, "list_of_orders": [{"order": "spins opposed in all of the Co–Co pairs at 4.98 Å, none at 8.36 Å and none at 10.24 Å", "energy_meV_per_magnetic_atom": -0.8}, {"order": "spins opposed in all of the Co–Co pairs at 4.98 Å, none at 8.36 Å and half at 10.24 Å", "energy_meV_per_magnetic_atom": -0.8}, {"order": "spins opposed in all of the Co–Co pairs at 4.98 Å, all at 8.36 Å and half at 10.24 Å", "energy_meV_per_magnetic_atom": -0.8}, {"order": "spins opposed in all of the Co–Co pairs at 4.98 Å, none at 8.36 Å and all at 10.24 Å", "energy_meV_per_magnetic_atom": -0.8}, {"order": "parallel spins", "energy_meV_per_magnetic_atom": 0}]}, "structure": {"cell": {"a": 4.975, "b": 18.703, "c": 8.364, "beta": 98.37}, "sites": [["N", "4e", 0.2636, 0.1097, 0.2057], ["H", "4e", 0.0552, 0.1091, 0.7229], ["H", "4e", 0.1848, 0.0449, 0.597], ["H", "4e", 0.1953, 0.5785, 0.1714], ["H", "4e", 0.1876, 0.644, 0.0173], ["H", "4e", 0.4053, 0.111, 0.6995], ["H", "4e", 0.4406, 0.0008, 0.8382], ["H", "4e", 0.3909, 0.5663, 0.0139], ["H", "4e", 0.5241, 0.242, 0.8816], ["Co", "2a", 0, 0, 0], ["C", "4e", 0.0687, 0.1504, 0.1211], ["C", "4e", 0.2306, 0.0763, 0.7081], ["C", "4e", 0.3169, 0.6063, 0.0921], ["C", "4e", 0.4066, 0.217, 0.3122], ["C", "4e", 0.4568, 0.1458, 0.3125], ["O", "4e", 0.2818, 0.0318, 0.8467], ["O", "4e", 0.2658, 0.0383, 0.1915], ["S", "4e", 0.1202, 0.2382, 0.1788], ["S", "4e", 0.1914, 0.6185, 0.5124]], "relaxed_in": "r²SCAN+rVV10", "starting_structure": "a measured one from the Crystallography Open Database"}, "ground_state": {"method": "r²SCAN+rVV10", "program": "dft", "energy_above_hull_meV_per_atom": 297}, "notes_on_the_results": {"notes": ["By their coarse meshes of k-points, the list's energies can be several meV off.", "The lowest orders that were compared lie within 1 meV per magnetic atom of each other, so in this method the crystal would order only below about 10 K, if at all, unless other pairs of spins couple more strongly.", "Its volume ends 6% smaller than in the measured structure from which it began. The calculation leaves out thermal and zero-point expansion.", "The magnetic order is undecided, since the lowest states are too close to rank with confidence. One of them has opposed spins and no net moment, and the values are for another.", "No state is clearly lower than this one, of those found from nine collinear starts. The list's distances and energies, per Co, are from rougher runs with fewer k-points, on the structure relaxed from parallel spins. With the full k-points, and relaxed only where that promised a gain, the best other state lies 0.8 meV per Co lower. That is so slight that parallel spins are shown by convention. The gap depends on the order: in r²SCAN+rVV10 and on the same k-points, another state, with opposed spins and no net moment, has a gap that is 0.06 eV wider. The list leaves out further states, from 0.0 up."]}}